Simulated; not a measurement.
{"formula": "CsCa(N3)3·H2O", "space_group": "P-1", "property": "lattice thermal conductivity", "of": {"temperature_K": 300}, "method": {"name": "the phonons' Boltzmann equation with three-phonon, four-phonon and isotope scattering, and wave-like tunnelling between branches, on forces from r²SCAN", "program": "The DFT code, phono3py 4.13 and FourPhonon 1.3, with our own scripts for the force constants", "known_error": "In our tests near 300 K, some in PBEsol, crystals that were too anharmonic for this method or had imaginary modes came out at 0.3 to 4 times the measured value."}, "notes": ["Wavevectors q are in the reciprocal axes of the conventional cell.", "The remaining notes are on the crystal's structure and ground state.", "r²SCAN makes azides too stable beside N₂. So an azide can seem stable though the real one would release energy by giving off N₂.", "The gap in r²SCAN is typically 20 to 30% too narrow, by our tests."], "caution": "Some of these results are doubtful; see the notes after them.", "structure": {"cell": {"a": 6.835, "b": 7.569, "c": 8.793, "alpha": 71.24, "beta": 82.72, "gamma": 80.39}, "sites": [["Cs", "2i", 0.2424, 0.1806, 0.0956], ["Ca", "2i", 0.3097, 0.1871, 0.6], ["O", "2i", 0.1075, 0.4019, 0.7208], ["N", "2i", 0.0408, 0.8172, 0.4472], ["N", "2i", 0.1852, 0.8664, 0.4661], ["N", "2i", 0.2297, 0.6192, 0.893], ["N", "2i", 0.2559, 0.7743, 0.8705], ["N", "2i", 0.2799, 0.9313, 0.8504], ["N", "2i", 0.3077, 0.436, 0.3387], ["N", "2i", 0.3326, 0.9187, 0.4826], ["N", "2i", 0.3905, 0.5704, 0.2908], ["N", "2i", 0.4709, 0.7044, 0.2421], ["H", "2i", 0.026, 0.5419, 0.3113], ["H", "2i", 0.1565, 0.4909, 0.7612]], "relaxed_in": "r²SCAN", "starting_structure": "a measured one from the Crystallography Open Database"}, "values": {"conductivity_W_per_m_K": null}, "ground_state": {"method": "r²SCAN", "program": "dft", "energy_above_hull_meV_per_atom": 206, "magnetic_order": "none"}, "notes_on_the_results": {"notes": ["The conductivity isn't settled, since the calculation gives its phonons a mean width of 65.5% of their frequencies, counting none as over 100%, which is too wide for the method, whose limit is 8%. That width may be the method's error, since the crystal has stiff bonds, with phonons up to 3546 cm⁻¹, and where such bonds swing, as in a molecular ion, this method can overstate four-phonon scattering. Without four-phonon scattering, whose calculated rates are unsure once they are so high, the mean width would be 6.1%. The fitted force constants give no imaginary phonon.", "The solution itself came to 1.05 W/(m K), as a mean over directions. That and the figures below may be far off, and count as no values. In our tests, crystals that were too anharmonic mostly came out at 0.4 to 0.9 times their measured conductivities, but CuI at 4 times. The force constants were fitted to the forces in 142 randomly displaced supercells, with Born charges found by perturbation theory with r²SCAN.", "By direction, the solution came to 1.19 W/(m K) along a, 1.81 along b and 0.47 along c, and its principal values are 0.32, 0.74 and 2.10. The lowest lies 20° from the normal to a and b.", "The heat capacity is 1.77 MJ/(m³ K). In displacements as large as classical thermal motion's, the cubic forces are 19% of the harmonic ones. The strongest bonds set that figure, which says little of a loosely held atom. Over all the modes, most of which carry little heat, the phonons' widths are on average 65.5% of their frequencies, and would be 6.1% without four-phonon scattering. Four-phonon collisions make 80% of the scattering of those that carry the heat.", "Half of the heat is carried by phonons below 60 cm⁻¹, and nine tenths below 281, in a spectrum that reaches 3546 and whose widest gap runs from 2244 to 3486. Half is carried by free paths of over 0.23 nm, in modes that hold 1.8% of the heat capacity. Half is carried by phonons that are faster than 1.5 km/s, and half by those that live longer than 0.18 ps. These medians follow whichever modes still carry the heat, so more scattering can raise them. Those figures are of the mean over directions. In the worst one, half of the heat is carried by modes that hold 0.15% of the heat capacity, and the carriers' velocities have a median component that way of 1.4 km/s, and their lifetimes a median of 0.48 ps. In the best, those are 2.5%, 1.0 km/s and 0.14 ps.", "By frequency, in steps of 50 cm⁻¹ from zero, the shares of the heat are 48, 13, 4, 7, 12 and 13%, with 3% above 300. By branch, counted from the lowest at each wavevector, the first 6 carry 11, 24, 7, 2, 2 and 2%, and the other 78 together 51%.", "These are the 8 modes with the largest shares of the heat on this mesh of 175 wavevectors, each with its number of equivalent wavevectors, its frequency, speed and lifetime, and their joint share: branch 2 at q = (0, 0, 1/5), ×2, 13 cm⁻¹, 2.0 km/s, 3.5 ps, 8.2%; branch 45 at q = (1/7, 0, 0), ×2, 281 cm⁻¹, 6.1 km/s, 0.23 ps, 2.9%; branch 2 at q = (0, 1/5, 1/5), ×2, 21 cm⁻¹, 1.9 km/s, 1.2 ps, 2.6%; branch 3 at q = (0, 0, 1/5), ×2, 24 cm⁻¹, 2.8 km/s, 0.47 ps, 2.2%; branch 2 at q = (1/7, 0, 0), ×2, 15 cm⁻¹, 2.1 km/s, 0.81 ps, 1.9%; branch 2 at q = (0, 1/5, 0), ×2, 19 cm⁻¹, 1.9 km/s, 0.68 ps, 1.8%; branch 1 at q = (1/7, −1/5, 0), ×2, 24 cm⁻¹, 1.8 km/s, 1.0 ps, 1.7%; branch 2 at q = (1/7, 0, 1/5), ×2, 23 cm⁻¹, 2.1 km/s, 0.74 ps, 1.7%. The modes nearest Γ also stand for the longer waves that the mesh misses, so their shares, and those of the lowest frequencies, depend on the mesh. The four-phonon rates are sampled at random, so the lifetime and share of a mode that is scattered mostly that way can be far off.", "It would be 28% higher without four-phonon scattering, the same with one isotope of each element, and the same by relaxation times, which treat every collision as resisting the flow. Tunnelling between modes gives 97% of it, or 1.0 W/(m K), which is left out of the shares of the heat above. In grains of 100 nm, whose walls scatter every phonon, it is 1.05 W/(m K), or 100% as much. That includes 1.0 W/(m K) of tunnelling, which was calculated again with the walls' scattering added to the modes' widths. Of the heat in those grains, tunnelling aside, half is carried below 60 cm⁻¹ and nine tenths below 281, and the lowest three branches carry 42%. With tunnelling, the conductivity within such a grain is 1.19 W/(m K) along a, 1.80 along b and 0.47 along c. Tunnelling isn't calculated again for the mean values without four-phonon scattering and with one isotope of each element, but is held at 1.0 W/(m K).", "By the fitted force constants, the lowest optical mode at Γ is 39 cm⁻¹, with 90% of its kinetic energy on Cs; and the lowest mode of the waves that double the cell, at q = (1/2, 0, 0), is 26 cm⁻¹, with 65% of its kinetic energy on Cs and 27% on N. Under 40 cm⁻¹ the fit can be off by tens of cm⁻¹, and can hide a weak instability. A mode can be low because its atoms are heavy, so these shares needn't show which atom is held most loosely.", "At 300 K its phonons are strongly damped. Heat then also shifts their frequencies, which is left out, and can change the value by a third or more. The widths and the four-phonon share may be too high, and the conductivity too low, since the crystal has stiff bonds, with phonons up to 3546 cm⁻¹, and where such bonds swing, as in a molecular ion, this method can overstate four-phonon scattering. Hydrogen's zero-point motion is large, and its effect on the force constants is left out. In our test, r²SCAN gave LiH 1.5 times its measured conductivity, and NaH 3 times a pressed pellet's.", "In its harmonic spectrum, by frozen waves, a mode at Γ or on the zone's boundary is too soft, beside the calculation's noise, to be sure of its frequency or that it's real."]}, "run_times": {"this_property": ["Drawing of randomly displaced supercells: 5 s on 4 vCPUs (AMD EPYC).", "r²SCAN single point, 140 runs: from 6 s (84 atoms, 4 k-points) to 24 s (140 atoms, 4 k-points) on 16 vCPUs, summing to 26 min.", "r²SCAN single point, 6 runs (84 atoms, 2 k-points): 14 to 16 s each on 4 vCPUs (AMD EPYC), summing to 92 s.", "r²SCAN DFPT permittivity and Born charges with their ground state (28 atoms, 24 k-points, further k-points of its own for the field's response): 17 s on 16 vCPUs (Intel Xeon).", "phono3py and FourPhonon, phonon Boltzmann transport with three-phonon scattering and randomly sampled four-phonon processes, after a fit of force constants to given forces (28 atoms, 175 three-phonon q-points): 23 min on 32 vCPUs (AMD EPYC).", "Together these used 19 vCPU-hours."]}}